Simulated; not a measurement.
{"formula": "BiVSbO6", "space_group": "C2/c", "property": "band gap and magnetic moments under pressure", "method": {"name": "r²SCAN+U (U = 1 eV on V), from cells of slightly less and more volume with the shape and atoms relaxed, at 0 K", "program": "dft", "known_error": "In our tests of r²SCAN on nine mostly stiff crystals without moments, the gap's dE/d ln V was on average 1.0 eV from the measured one and its dE/dP 7 meV per GPa, though a soft crystal's error per GPa can be many times that, and those tests say nothing of a magnet's slopes."}, "notes": ["The slopes leave out spin–orbit coupling, which can change them.", "The remaining notes are on the crystal's structure and ground state.", "r²SCAN+U can choose the wrong magnetic order, or give one to a crystal that really has none.", "A U can give moments to a compound with one d electron that really has none, as it does the metal SrVO₃, and VO₂, whose ions really pair.", "With a U, an order of the d orbitals can distort a crystal far more than it really does."], "caution": "The crystal's structure or ground state is in some doubt; see the notes after the results.", "structure": {"cell": {"a": 5.138, "b": 9.124, "c": 9.908, "beta": 91}, "sites": [["Bi", "4a", 0, 0, 0], ["V", "4e", 0, 0.3384, 0.25], ["Sb", "4e", 0, 0.664, 0.25], ["O", "8f", 0.1268, 0.496, 0.1409], ["O", "8f", 0.1817, 0.1845, 0.1403], ["O", "8f", 0.1931, 0.1852, 0.6437]], "relaxed_in": "r²SCAN+U (U = 1 eV on V)", "starting_structure": "a calculated one from the Alexandria database"}, "values": {"gap_slope_with_pressure_meV_per_GPa": -16.1, "gap_slope_with_log_volume_eV": 2.26, "least_direct_gap_slope_with_log_volume_eV": 3.03, "log_moment_slope_with_log_volume": 0.32, "hydrostatic_bulk_modulus_GPa": 141}, "ground_state": {"method": "r²SCAN+U", "program": "dft", "energy_above_hull_meV_per_atom": 49, "band_gap_eV": 0.81, "band_gap_with_spin_orbit_eV": 0.76, "magnetic_order": "ferromagnetic", "kind_of_order_is_decided_in_this_method": false}, "notes_on_the_results": {"notes": ["With 2% less and more volume (steps of 0.02 in ln V), and the shape and atoms relaxed, in the same magnetic order, the pressure changes by +2.93 and −2.70 GPa, which is a bulk modulus of 141 GPa. Each 1% of volume changes a by 0.16%, b by 0.24% and c by 0.60%, and the angles too.", "The r²SCAN+U gap changes by −44 meV when squeezed and by +47 meV when stretched, so dE/d ln V is 2.26 eV and dE/dP is −16.1 meV per GPa.", "The least direct gap changes by −61 meV when squeezed and by +61 meV when stretched, so its dE/d ln V is 3.03 eV and its dE/dP is −21.6 meV per GPa.", "The integral of the spin density's size, which is 0.14 μB per atom, changes by −0.64% when squeezed and by +0.65% when stretched, so d ln m/d ln V is 0.32. The net moment doesn't change.", "The remaining notes are on the crystal's structure and ground state.", "The crystal's relaxation began in space group P-31c with 18 atoms in the primitive cell, and didn't keep that symmetry.", "The magnetic order is undecided, since the lowest states are too close to rank with confidence."]}, "run_times": {"this_property": ["r²SCAN+U relaxation in a fixed cell, 7 runs (36 atoms, 90 k-points, spin-polarised): from 2.1 min (4 steps) to 3.2 min (7 steps) on 16 vCPUs (AMD EPYC), summing to 19 min.", "r²SCAN+U single point, 3 runs (18 atoms, 160 k-points, spin-polarised): 19 to 25 s each on 16 vCPUs (AMD EPYC), summing to 65 s.", "r²SCAN+U single point with band energies, 3 runs (18 atoms, 160 k-points, spin-polarised): from 25 s to 46 s (both of those: bands at 55 k-points) on 16 vCPUs (AMD EPYC), summing to 1.7 min.", "Together these used 5.8 vCPU-hours."]}}